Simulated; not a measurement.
{"molecule": "4-FC6H4NH2", "what": "How 4-fluoroaniline ionises, takes up an electron and breaks into ions, in the gas", "formula": "C6H6FN", "smiles": "Nc1ccc(F)cc1", "about": "Each species is calculated as one molecule in vacuum, in its lowest form found. Molecules are chosen to fill series, and some have never been made.", "series": ["The ions of the anilines 4-XC6H4NH2, in the gas", "Ions by the loss of H from the anilines 4-XC6H4NH2, in the gas", "Ions by the loss of NH2 from the anilines 4-XC6H4NH2, in the gas", "Ions by the loss of all but C6H6N (SMILES Nc1cc[c]cc1) from the anilines 4-XC6H4NH2, in the gas"], "method": {"program": "PySCF 2.15.1, with density fitting. Our own code converges most of its orbitals, by direct minimisation, moves the atoms, and does some of its sums in a faster order.", "structures": "Relaxed in ωB97X-D3(BJ) and def2-TZVP (def2-SVP on C and H past 12 atoms), with core potentials beyond Kr, and with diffuse s and p functions for an anion. Differences of its forces gave the harmonic vibrations. Hirshfeld's charges and spins rest on spherical, spin-restricted Hartree–Fock atoms in their ground configurations, with fractional fillings.", "search": "A neutral's shapes, conformers and spins were searched with the learned potential OrbMol-v2, and then with DFT. Each ion was relaxed in its likely spins, first in def2-SVP, from the neutral's structure, from forms that the potential proposed and, with up to 8 atoms, from stretched and bent ones. It's the lowest form that any start reached, even if its bonds changed. Other isomers weren't searched for, and may lie lower.", "energies": "Differences of single points on those structures, with all electrons and scalar relativity (X2C), in x2c-TZVPPall with diffuse s, p and d functions (on H, x2c-TZVPall with a diffuse s). Each electronic state is the lowest found in ωB97X-D3(BJ), and the other methods start from it. Open shells are unrestricted, and so is a singlet where that was found to lower it. The main method is ωB97M-V, whose VV10 term is added after convergence, and B2GP-PLYP is a double hybrid. Each species has the spin that is lowest in ωB97M-V, unless all three other functionals put another lower. PBE0, and r²SCAN more so, tend to spread a hole or an extra electron too widely, which makes such ions too stable. An anion counts only if it holds its electron, in ωB97M-V and at its own structure, since the energy of one that doesn't depends on the basis.", "CCSD(T)": "On BHandHLYP's determinant of the same state, in x2c-QZVPPall with diffuse s to f functions (on H, x2c-TZVPPall with diffuse s and p). The empty orbitals are cut to the natural ones with fillings over about 10⁻⁴, and MP2 adds the rest. The valence is correlated, with the outer core of groups 1 to 12 and the filled d shell of groups 13 and 14. It isn't extrapolated to a complete basis.", "shared_terms": "Every method's value includes the same spin–orbit shift, from two-component X2C with Boettger's screening, in a split-valence basis, with 30% exact and 70% non-collinear Slater exchange, whose spin part is scaled where a transition metal's spin would otherwise change. In tests that scaling itself lowered a state by up to 0.14 eV (2% of an ionisation energy), and which states had it isn't recorded. The shift can also miss much of a degenerate level's lowering, which matters most in small radicals of heavy metals. Adiabatic values and thresholds are for 0 K, with the same unscaled zero-point energies. Vertical ones have none. An affinity is positive where the anion lies below the neutral.", "neutrals_whose_search_was_refined_in_PBE0-D3(BJ)_in_dft": ["NH2"]}, "checks_against_measurements": ["On 58 measured vertical ionisation energies of main-group molecules (all closed-shell, and mostly halides, hydrides and organics), ωB97M-V is off by a mean of 0.14 eV (1.3%), which passes the limit of 3% that was set beforehand, as do its trends. Its mean signed error is -0.7%, and its largest is 0.64 eV. Its differences between related molecules are 8% off, and 123 of the 123 that are clearly not zero have the right sign. The other methods' mean errors are PBE0-D3(BJ) 2.6% on 58, r²SCAN-D4 3.9% on 58, B2GP-PLYP-D3(BJ) 1.5% on 58, CCSD(T) 0.8% on 57.", "On 34 measured adiabatic ionisation energies of main-group molecules (mostly small hydrides, halides and alkyls, and none of Ga, In, Sn or Zn), ωB97M-V is off by a mean of 0.16 eV (1.6%), which passes the limit of 3% that was set beforehand, as do its trends. Its mean signed error is -1.5%, and its largest is 0.49 eV. Its differences between related molecules are 6% off, and 62 of the 63 that are clearly not zero have the right sign. The other methods' mean errors are PBE0-D3(BJ) 2.0% on 52, r²SCAN-D4 2.6% on 52, B2GP-PLYP-D3(BJ) 1.4% on 52, CCSD(T) 0.7% on 52. Cases that ωB97M-V was probably fitted to don't count for it.", "On 16 measured thresholds of dissociative ionisation (of halomethanes, three hydrides and three carbonyls), ωB97M-V is off by a mean of 0.25 eV (2.1%), which passes the limit of 3% that was set beforehand, as do its trends. Its mean signed error is -2.1%, and its largest is 0.86 eV. Its differences between related molecules are 8% off, and 20 of the 21 that are clearly not zero have the right sign. The other methods' mean errors are PBE0-D3(BJ) 0.8% on 16, r²SCAN-D4 2.1% on 16, B2GP-PLYP-D3(BJ) 4.0% on 16, CCSD(T) 1.0% on 14.", "Vertical affinities and the other thresholds have no check of their own."], "check_of_the_search": "120 of these molecules, of up to 25 atoms, were drawn at random and calculated again from other starts, with twice the search. Of 63 main-group ones, 59 kept their ionisation energies and adiabatic affinity within 0.05 eV (about 0.5% of an ionisation energy), and in 1 a value changed by over 0.2 eV or only one search found the ion. Of 57 with a transition metal, 54 kept their ionisation energies and adiabatic affinity within 0.05 eV (about 0.5% of an ionisation energy), and in none a value changed by over 0.2 eV or only one search found the ion.", "check_in_a_second_code": "Psi4 1.11 repeated ωB97M-V's single points for 56 small molecules drawn at random, from its own first guess and with no search for the electronic state. Of 99 adiabatic ionisation energies and affinities, 88 agree within 0.02 eV (about 0.2% of an ionisation energy, or 1% of an affinity), and 9 differ by over 0.1 eV. In 8 of those Psi4's total energies are the higher, as they would be if it stopped in a higher state. The median difference is 0.3 meV. ", "doubts": ["Some of these results are doubtful; see the notes after them."], "ionisation": {"vertical_ionisation_energy": {"eV": {"ωB97M-V": 7.97, "PBE0-D3(BJ)": 7.89, "r²SCAN-D4": 7.79, "B2GP-PLYP-D3(BJ)": 8.05, "CCSD(T)": 8.12}, "agreement": "They agree on its sign, and span 0.33 eV (4% of ωB97M-V's).", "of_which_eV": {"spin–orbit": 0.0}}, "adiabatic_ionisation_energy": {"eV": {"ωB97M-V": 7.57, "PBE0-D3(BJ)": 7.5, "r²SCAN-D4": 7.44, "B2GP-PLYP-D3(BJ)": 7.68, "CCSD(T)": 7.74}, "agreement": "They agree on its sign, and span 0.30 eV (4% of ωB97M-V's).", "of_which_eV": {"zero-point": 0.02, "spin–orbit": 0.0}}, "the_ion's_relaxation_from_the_neutral's_structure_in_ωB97M-V_eV": -0.42, "the_orbital_that_is_emptied_in_ωB97M-V": {"percent_on": {"C 2p": 65, "N 2p": 26, "F 2p": 5}, "rms_radius_Å": 2.1, "without_that_electron_it_is_a": "doublet"}}, "attachment": {"notes": ["At the neutral's structure, 4-FC6H4NH2⁻ isn't bound in these calculations, so no vertical affinity is given.", "No form of 4-FC6H4NH2⁻ was found that holds its electron and lies less than 1 eV above 4-FC6H4NH2, in ωB97X-D3(BJ) and without zero-point energy.", "With its dipole of 2.8 D in ωB97M-V, the neutral may hold an electron very weakly at its own structure, farther out than these bases reach."]}, "breaking": {"a_threshold_is": "The least energy that an electron has to bring, for two parts at rest in their lowest forms. An ion can appear later than that, since no barrier or rate of breaking is calculated, and attachment happens only at the molecule's resonances, which aren't calculated either. A negative threshold means that the step gives out energy. To break a bond into neutrals or an ion pair, an electron usually has to excite the molecule first, which can take several eV more than the energy given. Only the breaks that are listed were calculated, and another, such as one within a ligand or the loss of H2 or HX, may need less.", "breaks": [{"parts": [{"species": "C6H5FN (SMILES [NH]c1ccc(F)cc1)", "spins": {"C6H5FN (SMILES [NH]c1ccc(F)cc1)": "doublet", "C6H5FN⁺ (from the SMILES [NH]c1ccc(F)cc1)": "singlet", "C6H5FN⁻ (from the SMILES [NH]c1ccc(F)cc1)": "singlet"}, "in_ωB97M-V_eV": {"adiabatic ionisation energy": 7.85, "adiabatic electron affinity": 1.57}}, {"species": "H", "name": "hydrogen atom", "spins": {"H": "doublet", "H⁺": "singlet", "H⁻": "singlet"}, "in_ωB97M-V_eV": {"adiabatic ionisation energy": 13.45, "adiabatic electron affinity": 0.76}}], "thresholds": [{"bond dissociation energy at 0 K": "4-FC6H4NH2 → C6H5FN (SMILES [NH]c1ccc(F)cc1) + H", "eV": {"ωB97M-V": 3.83, "PBE0-D3(BJ)": 3.72, "r²SCAN-D4": 3.64, "B2GP-PLYP-D3(BJ)": 3.94, "CCSD(T)": 3.84}, "agreement": "They agree on its sign, and span 0.30 eV (8% of ωB97M-V's).", "of_which_eV": {"zero-point": -0.37, "spin–orbit": 0.0}}, {"dissociative ionisation": "e⁻ + 4-FC6H4NH2 → C6H5FN⁺ (from the SMILES [NH]c1ccc(F)cc1) + H + 2 e⁻", "eV": {"ωB97M-V": 11.68, "PBE0-D3(BJ)": 11.69, "r²SCAN-D4": 11.64, "B2GP-PLYP-D3(BJ)": 11.63, "CCSD(T)": 11.69}, "agreement": "They agree on its sign, and span 0.06 eV (1% of ωB97M-V's).", "of_which_eV": {"zero-point": -0.31, "spin–orbit": 0.0}, "dissociation_energy_of_4-FC6H4NH2⁺_into_these_in_ωB97M-V_eV": 4.1}, {"dissociative ionisation": "e⁻ + 4-FC6H4NH2 → C6H5FN (SMILES [NH]c1ccc(F)cc1) + H⁺ + 2 e⁻", "eV": {"ωB97M-V": 17.28, "PBE0-D3(BJ)": 17.35, "r²SCAN-D4": 17.24, "B2GP-PLYP-D3(BJ)": 17.51, "CCSD(T)": 17.44}, "agreement": "They agree on its sign, and span 0.27 eV (2% of ωB97M-V's).", "of_which_eV": {"zero-point": -0.37, "spin–orbit": 0.0}, "dissociation_energy_of_4-FC6H4NH2⁺_into_these_in_ωB97M-V_eV": 9.71}, {"dissociative attachment": "e⁻ + 4-FC6H4NH2 → C6H5FN⁻ (from the SMILES [NH]c1ccc(F)cc1) + H", "eV": {"ωB97M-V": 2.26, "PBE0-D3(BJ)": 2.21, "r²SCAN-D4": 2.14, "B2GP-PLYP-D3(BJ)": 2.18, "CCSD(T)": 2.2}, "agreement": "They agree on its sign, and span 0.12 eV (5% of ωB97M-V's).", "of_which_eV": {"zero-point": -0.4, "spin–orbit": 0.0}}, {"dissociative attachment": "e⁻ + 4-FC6H4NH2 → C6H5FN (SMILES [NH]c1ccc(F)cc1) + H⁻", "eV": {"ωB97M-V": 3.07, "PBE0-D3(BJ)": 3.13, "r²SCAN-D4": 2.96, "B2GP-PLYP-D3(BJ)": 3.43, "CCSD(T)": 3.12}, "agreement": "They agree on its sign, and span 0.47 eV (15% of ωB97M-V's).", "of_which_eV": {"zero-point": -0.37, "spin–orbit": 0.0}}, {"ion pair": "e⁻ + 4-FC6H4NH2 → C6H5FN⁺ (from the SMILES [NH]c1ccc(F)cc1) + H⁻ + e⁻", "eV": {"ωB97M-V": 10.92, "PBE0-D3(BJ)": 11.11, "r²SCAN-D4": 10.97, "B2GP-PLYP-D3(BJ)": 11.12, "CCSD(T)": 10.97}, "agreement": "They agree on its sign, and span 0.20 eV (2% of ωB97M-V's).", "of_which_eV": {"zero-point": -0.31, "spin–orbit": 0.0}}]}, {"parts": [{"species": "C6H4F (SMILES Fc1cc[c]cc1)", "spins": {"C6H4F (SMILES Fc1cc[c]cc1)": "doublet", "C6H4F⁺ (from the SMILES Fc1cc[c]cc1)": "singlet", "C6H4F⁻ (from the SMILES Fc1cc[c]cc1)": "singlet"}, "in_ωB97M-V_eV": {"adiabatic ionisation energy": 8.42, "adiabatic electron affinity": 1.34}}, {"species": "NH2", "name": "amino radical", "spins": {"NH2": "doublet", "NH2⁺": "triplet", "NH2⁻": "singlet"}, "in_ωB97M-V_eV": {"adiabatic ionisation energy": 11.11, "adiabatic electron affinity": 0.67}}], "thresholds": [{"bond dissociation energy at 0 K": "4-FC6H4NH2 → C6H4F (SMILES Fc1cc[c]cc1) + NH2", "eV": {"ωB97M-V": 4.47, "PBE0-D3(BJ)": 4.39, "r²SCAN-D4": 4.16, "B2GP-PLYP-D3(BJ)": 4.41, "CCSD(T)": 4.39}, "agreement": "They agree on its sign, and span 0.31 eV (7% of ωB97M-V's).", "of_which_eV": {"zero-point": -0.3, "spin–orbit": 0.0}}, {"dissociative ionisation": "e⁻ + 4-FC6H4NH2 → C6H4F⁺ (from the SMILES Fc1cc[c]cc1) + NH2 + 2 e⁻", "eV": {"ωB97M-V": 12.9, "PBE0-D3(BJ)": 12.98, "r²SCAN-D4": 12.75, "B2GP-PLYP-D3(BJ)": 12.93, "CCSD(T)": 12.99}, "agreement": "They agree on its sign, and span 0.24 eV (2% of ωB97M-V's).", "of_which_eV": {"zero-point": -0.36, "spin–orbit": 0.0}, "dissociation_energy_of_4-FC6H4NH2⁺_into_these_in_ωB97M-V_eV": 5.32}, {"dissociative ionisation": "e⁻ + 4-FC6H4NH2 → C6H4F (SMILES Fc1cc[c]cc1) + NH2⁺ + 2 e⁻", "eV": {"ωB97M-V": 15.58, "PBE0-D3(BJ)": 15.48, "r²SCAN-D4": 15.24, "B2GP-PLYP-D3(BJ)": 15.49, "CCSD(T)": 15.52}, "agreement": "They agree on its sign, and span 0.34 eV (2% of ωB97M-V's).", "of_which_eV": {"zero-point": -0.36, "spin–orbit": 0.0}, "dissociation_energy_of_4-FC6H4NH2⁺_into_these_in_ωB97M-V_eV": 8.0}, {"dissociative attachment": "e⁻ + 4-FC6H4NH2 → C6H4F⁻ (from the SMILES Fc1cc[c]cc1) + NH2", "eV": {"ωB97M-V": 3.13, "PBE0-D3(BJ)": 3.26, "r²SCAN-D4": 3.09, "B2GP-PLYP-D3(BJ)": 3.12, "CCSD(T)": 3.05}, "agreement": "They agree on its sign, and span 0.21 eV (7% of ωB97M-V's).", "of_which_eV": {"zero-point": -0.34, "spin–orbit": 0.0}}, {"dissociative attachment": "e⁻ + 4-FC6H4NH2 → C6H4F (SMILES Fc1cc[c]cc1) + NH2⁻", "eV": {"ωB97M-V": 3.8, "PBE0-D3(BJ)": 3.85, "r²SCAN-D4": 3.62, "B2GP-PLYP-D3(BJ)": 3.76, "CCSD(T)": 3.67}, "agreement": "They agree on its sign, and span 0.23 eV (6% of ωB97M-V's).", "of_which_eV": {"zero-point": -0.31, "spin–orbit": 0.0}}, {"ion pair": "e⁻ + 4-FC6H4NH2 → C6H4F⁺ (from the SMILES Fc1cc[c]cc1) + NH2⁻ + e⁻", "eV": {"ωB97M-V": 12.22, "PBE0-D3(BJ)": 12.44, "r²SCAN-D4": 12.22, "B2GP-PLYP-D3(BJ)": 12.28, "CCSD(T)": 12.27}, "agreement": "They agree on its sign, and span 0.22 eV (2% of ωB97M-V's).", "of_which_eV": {"zero-point": -0.37, "spin–orbit": 0.0}}]}, {"parts": [{"species": "C6H6N (SMILES Nc1cc[c]cc1)", "spins": {"C6H6N (SMILES Nc1cc[c]cc1)": "doublet", "C6H6N⁺ (from the SMILES Nc1cc[c]cc1)": "triplet", "C6H6N⁻ (from the SMILES Nc1cc[c]cc1)": "singlet"}, "in_ωB97M-V_eV": {"adiabatic ionisation energy": 7.54, "adiabatic electron affinity": 1.03}}, {"species": "F", "name": "fluorine atom", "spins": {"F": "doublet", "F⁺": "triplet", "F⁻": "singlet"}, "in_ωB97M-V_eV": {"adiabatic ionisation energy": 17.43, "adiabatic electron affinity": 3.34}}], "thresholds": [{"bond dissociation energy at 0 K": "4-FC6H4NH2 → C6H6N (SMILES Nc1cc[c]cc1) + F", "eV": {"ωB97M-V": 5.51, "PBE0-D3(BJ)": 5.36, "r²SCAN-D4": 5.3, "B2GP-PLYP-D3(BJ)": 5.4, "CCSD(T)": 5.39}, "agreement": "They agree on its sign, and span 0.21 eV (4% of ωB97M-V's).", "of_which_eV": {"zero-point": -0.14, "spin–orbit": 0.0}}, {"dissociative ionisation": "e⁻ + 4-FC6H4NH2 → C6H6N⁺ (from the SMILES Nc1cc[c]cc1) + F + 2 e⁻", "eV": {"ωB97M-V": 13.05, "PBE0-D3(BJ)": 12.86, "r²SCAN-D4": 12.77, "B2GP-PLYP-D3(BJ)": 13.05, "CCSD(T)": 13.09}, "agreement": "They agree on its sign, and span 0.32 eV (2% of ωB97M-V's).", "of_which_eV": {"zero-point": -0.12, "spin–orbit": 0.0}, "dissociation_energy_of_4-FC6H4NH2⁺_into_these_in_ωB97M-V_eV": 5.48}, {"dissociative ionisation": "e⁻ + 4-FC6H4NH2 → C6H6N (SMILES Nc1cc[c]cc1) + F⁺ + 2 e⁻", "eV": {"ωB97M-V": 22.94, "PBE0-D3(BJ)": 22.79, "r²SCAN-D4": 22.82, "B2GP-PLYP-D3(BJ)": 22.77, "CCSD(T)": 22.72}, "agreement": "They agree on its sign, and span 0.22 eV (1% of ωB97M-V's).", "of_which_eV": {"zero-point": -0.14, "spin–orbit": 0.0}, "dissociation_energy_of_4-FC6H4NH2⁺_into_these_in_ωB97M-V_eV": 15.36}, {"dissociative attachment": "e⁻ + 4-FC6H4NH2 → C6H6N⁻ (from the SMILES Nc1cc[c]cc1) + F", "eV": {"ωB97M-V": 4.48, "PBE0-D3(BJ)": 4.55, "r²SCAN-D4": 4.54, "B2GP-PLYP-D3(BJ)": 4.42, "CCSD(T)": 4.34}, "agreement": "They agree on its sign, and span 0.21 eV (5% of ωB97M-V's).", "of_which_eV": {"zero-point": -0.19, "spin–orbit": 0.0}}, {"dissociative attachment": "e⁻ + 4-FC6H4NH2 → C6H6N (SMILES Nc1cc[c]cc1) + F⁻", "eV": {"ωB97M-V": 2.17, "PBE0-D3(BJ)": 2.14, "r²SCAN-D4": 2.01, "B2GP-PLYP-D3(BJ)": 2.05, "CCSD(T)": 2.05}, "agreement": "They agree on its sign, and span 0.16 eV (7% of ωB97M-V's).", "of_which_eV": {"zero-point": -0.14, "spin–orbit": 0.0}}, {"ion pair": "e⁻ + 4-FC6H4NH2 → C6H6N⁺ (from the SMILES Nc1cc[c]cc1) + F⁻ + e⁻", "eV": {"ωB97M-V": 9.71, "PBE0-D3(BJ)": 9.64, "r²SCAN-D4": 9.49, "B2GP-PLYP-D3(BJ)": 9.7, "CCSD(T)": 9.75}, "agreement": "They agree on its sign, and span 0.26 eV (3% of ωB97M-V's).", "of_which_eV": {"zero-point": -0.12, "spin–orbit": 0.0}}]}], "notes": ["In ωB97M-V the lowest dissociative ionisation here is e⁻ + 4-FC6H4NH2 → C6H5FN⁺ (from the SMILES [NH]c1ccc(F)cc1) + H + 2 e⁻, at 11.68 eV. It's the lowest in the other methods too.", "In ωB97M-V the lowest dissociative attachment here is e⁻ + 4-FC6H4NH2 → C6H6N (SMILES Nc1cc[c]cc1) + F⁻, at 2.17 eV. It's the lowest in the other methods too."]}, "structures": [{"species": "4-FC6H4NH2", "spin": "singlet", "starts_relaxed": {"by the learned potential": 24, "by DFT": 1}, "in_ωB97X-D3(BJ)": {"parts": [{"part": "NH2", "count": 1, "distances_Å": {"N–H": [1.008, 1.008]}, "Hirshfeld_charge_e": 0.04}, {"part": "C", "count": 1, "distances_Å": {"N–C": 1.402}, "Hirshfeld_charge_e": 0.03}, {"part": "CH", "count": 2, "distances_Å": {"C–C": 1.403, "C–H": 1.094}, "Hirshfeld_charge_e": -0.01}, {"part": "C", "count": 1, "distances_Å": {"C–C": 1.39}, "Hirshfeld_charge_e": 0.05}, {"part": "F", "count": 1, "distances_Å": {"C–F": 1.356}, "Hirshfeld_charge_e": -0.1}, {"part": "CH", "count": 1, "distances_Å": {"C–C": 1.39, "C–H": 1.092}, "Hirshfeld_charge_e": 0.0}, {"part": "CH", "count": 1, "distances_Å": {"C–C": [1.394, 1.403], "C–H": 1.094}, "Hirshfeld_charge_e": -0.01}], "zero_point_energy_eV": 2.997, "atoms_Å": "N 0.000 0.000 0.000; C -1.396 -0.128 -0.001; C -2.219 1.008 -0.041; C -3.607 0.888 0.012; C -4.174 -0.377 0.108; F -5.523 -0.498 0.160; C -3.386 -1.520 0.152; C -1.999 -1.392 0.098; H 0.500 -0.812 -0.328; H 0.348 0.846 -0.424; H -1.765 2.001 -0.112; H -4.252 1.769 -0.020; H -3.861 -2.501 0.228; H -1.371 -2.287 0.136"}}, {"species": "4-FC6H4NH2⁺", "spin": "doublet", "⟨S²⟩_in_ωB97M-V": 0.77, "starts_relaxed": {"by the learned potential": 34, "by DFT": 2}, "in_ωB97X-D3(BJ)": {"parts": [{"part": "NH2", "count": 1, "distances_Å": {"N–H": [1.012, 1.012]}, "Hirshfeld_charge_e": 0.34, "Hirshfeld_spin": 0.29}, {"part": "C", "count": 1, "distances_Å": {"N–C": 1.329}, "Hirshfeld_charge_e": 0.11, "Hirshfeld_spin": 0.13}, {"part": "CH", "count": 1, "distances_Å": {"C–C": 1.439, "C–H": 1.093}, "Hirshfeld_charge_e": 0.1, "Hirshfeld_spin": 0.15}, {"part": "CH", "count": 1, "distances_Å": {"C–C": 1.37, "C–H": 1.093}, "Hirshfeld_charge_e": 0.1, "Hirshfeld_spin": -0.01}, {"part": "C", "count": 1, "distances_Å": {"C–C": 1.415}, "Hirshfeld_charge_e": 0.16, "Hirshfeld_spin": 0.25}, {"part": "F", "count": 1, "distances_Å": {"C–F": 1.312}, "Hirshfeld_charge_e": -0.01, "Hirshfeld_spin": 0.08}, {"part": "CH", "count": 1, "distances_Å": {"C–C": 1.415, "C–H": 1.093}, "Hirshfeld_charge_e": 0.1, "Hirshfeld_spin": -0.01}, {"part": "CH", "count": 1, "distances_Å": {"C–C": [1.37, 1.439], "C–H": 1.093}, "Hirshfeld_charge_e": 0.1, "Hirshfeld_spin": 0.15}], "zero_point_energy_eV": 3.018, "atoms_Å": "N 0.000 0.000 0.000; C -1.320 -0.114 0.100; C -2.148 1.063 0.082; C -3.508 0.943 0.184; C -4.071 -0.350 0.307; F -5.374 -0.462 0.405; C -3.285 -1.527 0.328; C -1.924 -1.414 0.225; H 0.602 -0.813 0.010; H 0.447 0.903 -0.089; H -1.681 2.048 -0.015; H -4.169 1.813 0.174; H -3.780 -2.497 0.424; H -1.288 -2.303 0.238"}}], "notes_on_the_results": {"doubts": ["In the reference determinant of B2GP-PLYP-D3(BJ), C6H5FN (SMILES [NH]c1ccc(F)cc1) is a mixture of spins (⟨S²⟩ is 0.98, against 0.75 for a pure doublet), which makes B2GP-PLYP-D3(BJ) less sure."]}, "run_times": ["search over shapes, conformers and spins, with the learned potential OrbMol-v2, 4 runs (11 to 14 atoms): 25 to 40 s each on 4 vCPUs (AMD EPYC).", "ωB97X-D3(BJ) relaxations of a neutral species, with its vibrations, and its single points in four functionals and with spin–orbit coupling, and its ions at that structure, its Hartree–Fock orbitals and its dipole in small fields, in PySCF, 4 runs (11 to 14 atoms): 294 to 1,056 s each on 8 vCPUs (AMD EPYC).", "CCSD(T) in a quadruple-zeta basis, in PySCF, 21 runs (11 to 14 atoms): 157 to 3,026 s each on 16 vCPUs (AMD EPYC, Intel Xeon).", "search over the ions' shapes, conformers and spins, with the learned potential OrbMol-v2, 5 runs (3 to 14 atoms): 16 to 91 s each on 4 vCPUs (AMD EPYC).", "ωB97X-D3(BJ) relaxations of a cation, with its vibrations, and its single points in four functionals and with spin–orbit coupling, in PySCF, 4 runs (11 to 14 atoms): 309 to 525 s each on 8 vCPUs (AMD EPYC).", "ωB97X-D3(BJ) relaxations of an anion, in PySCF (14 atoms): 104 s on 8 vCPUs (AMD EPYC).", "ωB97X-D3(BJ) relaxations of an anion, with its vibrations, and its single points in four functionals and with spin–orbit coupling, in PySCF, 3 runs (11 to 13 atoms): 374 to 498 s each on 8 vCPUs (AMD EPYC, Intel Xeon).", "ωB97X-D3(BJ) relaxations of a neutral species, with its vibrations, and its single points in four functionals and with spin–orbit coupling, and its ions at that structure, its Hartree–Fock orbitals and its dipole in small fields, in PySCF, 3 runs (1 to 3 atoms): 6 to 36 s each on 4 vCPUs (AMD EPYC).", "CCSD(T) in a quadruple-zeta basis, in PySCF, 9 runs (1 to 3 atoms): 4 to 10 s each on 4 vCPUs (AMD EPYC).", "ωB97X-D3(BJ) relaxations of a cation, with its vibrations, and its single points in four functionals and with spin–orbit coupling, in PySCF, 3 runs (1 to 3 atoms): 4 to 22 s each on 4 vCPUs (AMD EPYC).", "ωB97X-D3(BJ) relaxations of an anion, with its vibrations, and its single points in four functionals and with spin–orbit coupling, in PySCF, 3 runs (1 to 3 atoms): 4 to 26 s each on 4 vCPUs (AMD EPYC)."]}